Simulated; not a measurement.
{"formula": "Ba2MgBi2", "space_group": "Ibam", "property": "spin–orbit splittings at the band edges", "method": {"name": "r²SCAN with spin–orbit coupling", "program": "dft", "known_error": "In our tests on 11 semiconductors with no atom heavier than tellurium, r²SCAN's split-off energies were typically 5% under the measured ones (in Carrier and Wei, arXiv:cond-mat/0403409), while its gaps are usually too narrow, and its spin splittings have had only one test against measurement (Sakano et al., arXiv:1205.3005)."}, "notes": ["The bands, and so the gap, were made self-consistent with spin–orbit coupling, with no atom moved.", "The crystal has an inversion, which with time reversal keeps every level twofold, so no band's spins are split.", "Coordinates of k are in the reciprocal axes of the conventional cell.", "The remaining notes are on the crystal's structure and ground state.", "The ground state's two gaps alone don't show whether spin–orbit coupling has inverted the bands.", "Without spin–orbit coupling, the gap in r²SCAN+rVV10 of a compound of Pb, Bi or Po can be far wider than the real one, as it is in PbTe and Bi₂Te₃.", "With spin–orbit coupling a gap in r²SCAN+rVV10 is usually too narrow, unless the bands are inverted, so it needn't be nearer the real one than the gap without."], "caution": "Some of these results are doubtful; see the notes after them.", "structure": {"cell": {"a": 7.52, "b": 14.541, "c": 7.16}, "sites": [["Ba", "8j", 0.191, 0.3597, 0], ["Mg", "4a", 0, 0, 0.25], ["Bi", "8j", 0.2161, 0.1145, 0]], "relaxed_in": "r²SCAN+rVV10", "starting_structure": "a guess, made by putting other elements into another crystal's structure, and relaxing or resizing it with learned potentials"}, "values": {"r²SCAN_gap_without_the_coupling_eV": 0.87, "r²SCAN_gap_with_the_coupling_eV": 0.41, "valence_top_at": "Γ", "conduction_bottom_at": "zone-boundary point k = (0, 1, 0)", "valence_spin_splitting_meV": 0, "valence_spin_splitting_coefficient_α_eV_Å": 0, "conduction_spin_splitting_meV": 0, "conduction_spin_splitting_coefficient_α_eV_Å": 0}, "ground_state": {"method": "r²SCAN+rVV10", "program": "dft", "energy_above_hull_meV_per_atom": 0, "magnetic_order": "none"}, "notes_on_the_results": {"notes": ["In so narrow a gap the coupling may have inverted the bands, which this calculation doesn't check.", "Without the coupling, the valence edge at the zone-boundary point k = (0, 1, 0) has three levels within 283 meV. With it, the second pair of levels there lies 168 meV lower than the first, and the third 719 meV lower. The closest fit to one threefold level has a split-off energy of 603 meV. That doesn't count as a value, since without the coupling another level lies 822 meV lower, and the coupling here may be strong enough to mingle the two.", "Without the coupling, the conduction edge isn't a threefold level that lies clear of the other bands, so it gets no split-off energy."]}, "run_times": {"this_property": ["r²SCAN single point, 2 runs (10 atoms): 9 s (32 k-points) and 15 s (96 k-points) on 4 vCPUs (AMD EPYC).", "r²SCAN single point with band energies (10 atoms, 72 k-points, bands at 80 k-points): 12 s on 16 vCPUs (AMD EPYC).", "r²SCAN single point with band energies (10 atoms, 72 k-points, bands at 18 k-points): 17 s on 4 vCPUs (AMD EPYC).", "r²SCAN+SOC single point with band energies (10 atoms, 48 k-points, with a search for the band edges over many further k-points): 20 s on 16 vCPUs (AMD EPYC).", "Together these used 11 vCPU-minutes."]}}